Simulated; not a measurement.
{"formula": "SrCaSe2", "space_group": "P4/nmm", "property": "point defect", "of": {"defect": "Se vacancy", "site": ["Se", "2c", 0.25, 0.25, 0.3809]}, "method": {"name": "r²SCAN+rVV10 supercell at one k-point, searched from several starting structures in PBEsol, corrected for its size, and set against HSE06's band edges", "program": "VASP 6.6.1, with our DFT code for the band edges and the permittivity, and pydefect 0.10.1 for the correction", "known_error": "Seven anion vacancies' levels were 0.6 eV from measured ones on average; formation energies were 0.5 eV off for Schottky and Frenkel pairs, nearly all in halides, and a like calculation of neutral oxygen vacancies was 0.8 eV off."}, "notes": ["The remaining notes are on the crystal's structure and ground state.", "The gap in r²SCAN+rVV10 is typically 20 to 30% too narrow, by our tests."], "caution": "Some of these results are doubtful; see the notes after them.", "values": {"host_band_gap_eV": 2.99, "stable_charges": [2, 1, 0], "further_charges_may_be_stable": true, "transition_levels": [{"charges": "+2/+1", "above_valence_band_eV": 1.45, "below_conduction_band_eV": 1.55}, {"charges": "+1/0", "above_valence_band_eV": 2.49, "below_conduction_band_eV": 0.5}], "formation_energy_with_fermi_level_at_valence_band_top_eV": {"+2": -3.38, "+1": -1.94, "0": 0.55}, "formation_energy_with_fermi_level_in_mid_gap_eV": -0.44, "growth_for_these_energies": {"favours_the_defect": "most", "chemical_potentials_from_elements_at_0_K_eV": {"Se": -4.67}, "in_equilibrium_with": ["the phases into which the crystal would decompose, in its place", "elemental Ca", "solid CaSe from the Materials Project"]}, "opposite_growth": {"chemical_potentials_from_elements_at_0_K_eV": {"Se": 0.0}, "in_equilibrium_with": ["the phases into which the crystal would decompose, in its place", "elemental Se"], "adds_to_formation_energy_eV": 4.67}, "unpaired_electrons": {"+2": 0, "+1": 1, "0": 0}, "capture_of_a_carrier": {"charge_before": 2, "captures": "electron", "zero_phonon_line_eV": 1.55, "relaxation_energy_eV": 0.52, "mean_phonon_energy_meV": 21, "huang_rhys_factor": 25.2, "classical_barrier_to_nonradiative_capture_eV": 0.5, "emission_peak_if_radiative_eV": 1.02, "emission_width_at_300_K_eV": 0.4}}, "structure": {"origin_choice": 2, "cell": {"a": 4.31, "c": 12.135}, "sites": [["Sr", "2c", 0.25, 0.25, 0.1284], ["Ca", "2c", 0.25, 0.25, 0.6216], ["Se", "2c", 0.25, 0.25, 0.3809], ["Se", "2c", 0.25, 0.25, 0.8688]], "relaxed_in": "r²SCAN+rVV10", "starting_structure": "a calculated one from the Open Quantum Materials Database"}, "ground_state": {"method": "r²SCAN+rVV10", "program": "our DFT code", "energy_above_hull_meV_per_atom": 20, "magnetic_order": "none"}, "notes_on_the_results": {"notes": ["Charges from +2 to 0 were calculated, in a supercell of 48 atoms whose images lie 9.6 Å apart. There, at one mean-value k-point, away from Γ, VASP relaxed eight defect structures with PBEsol, and then, with r²SCAN+rVV10, the best at each charge that the defect held. A relaxation stops, often at its first step in the second functional, once it is predicted to gain under 4 meV more in the first or 8 meV in the second, and that gain is counted. One that runs out of steps may have up to 50 meV left. The size correction (after Kumagai and Oba) uses a static permittivity of 10.7 to 11.3 by axis. Of two sites it is on the one that is lowest at a charge of +2, by 0.44 eV in PBEsol. Its other charges were started only there, and on another site its levels may differ.", "Aligned by the mean electrostatic potential, HSE06's valence-band top lies 0.30 eV below r²SCAN+rVV10's, and its conduction-band bottom 0.19 eV above r²SCAN+rVV10's, whose gap is 2.50 eV with the supercell's settings. Unless it is said below, a deep level stays put while those edges move, so its depth changes by that edge's shift.", "At a charge of +2, its 5 nearest Ca (at first 2.92 to 3.05 Å away) move about 0.25 Å outwards, and its nearest Sr (at first 3.06 Å away) moves about 0.2 Å outwards. At a charge of +1, with one unpaired electron and 58% of the atoms' spin on five Ca and one Sr, its 5 nearest Ca (at first 2.92 to 3.05 Å away) move about 0.1 Å outwards, and its nearest Sr (at first 3.06 Å away) moves by under 0.05 Å on average. At a charge of 0, its 5 nearest Ca (at first 2.92 to 3.05 Å away) move by under 0.05 Å on average, and its nearest Sr (at first 3.06 Å away) moves about 0.1 Å inwards.", "These energies put the crystal 20 meV per atom above its competing phases of other formulas, which is within the functional's error, so it is taken as level with them, which narrows the chemical potentials' range or fixes them.", "At a charge of +2 the defect can capture an electron from the conduction-band bottom, which frees 1.55 eV. The atoms then move, by 3.2 amu^½ Å in mass-weighted distance, and give 0.52 eV to phonons, so the emission peaks at 1.02 eV. Of that relaxation, 0.22 eV is the correction for the cell's size, mostly for the ions' polarisation beyond it. The motion and its forces are only those within the cell. By the forces that set off that motion, the phonons' mean energy is 21 meV, and so the Huang–Rhys factor is 25. That makes the band 0.25 eV wide at half its height in the cold, and 0.40 eV at 300 K. The two states' parabolas cross 0.50 eV up, which is the classical barrier to capture without light. Any error in HSE06's gap passes into these energies. Stiff modes rule the phonons' mean energy, so the Huang–Rhys factor is a lower bound. In our tests in GaN, this method's emission peaks were 0.15 to 0.9 eV too low.", "No run was made at a negative charge, since the search stops where PBEsol shows no level of the defect's own for more electrons, so such a state isn't ruled out.", "With the Fermi level less than 1.94 eV above the valence-band top its energy is below zero, so it would form until it had pushed the Fermi level back.", "HSE06 often makes so wide a gap too narrow, by a few tenths of an eV or, in the widest, by over 2 eV, so levels may lie further from one edge or both than is given, and one just inside the true gap may be missed. The edges' error also passes into the formation energies of charged states, and of those with a shallow or localised carrier.", "The remaining notes are on the crystal's structure and ground state.", "Another structure of this formula, one from Alexandria in space group R-3m, lies 10 meV per atom below the crystal."]}, "run_times": {"this_property": ["Our DFT code, r²SCAN single point, 2 runs (8 atoms): 6 s (50 k-points) and 8 s (243 k-points) on 4 vCPUs (AMD EPYC).", "Our DFT code, r²SCAN single point with band energies, 4 runs (8 atoms): from 6 s (50 k-points, bands at 5 k-points) to 13 s (50 k-points, bands at 40 k-points) on 4 vCPUs (AMD EPYC), summing to 35 s.", "Our DFT code, HSE06 single point with band energies (8 atoms, 50 k-points, bands at 2 k-points): 43 s on 16 vCPUs (AMD EPYC).", "Our DFT code, r²SCAN DFPT Γ-point phonons, permittivity and Born charges with their ground state (8 atoms, 100 k-points, further k-points of its own for the field's response): 31 s on 16 vCPUs (AMD EPYC).", "pydefect, finite-size charge corrections, 9 runs: 2 to 3 s each on 4 vCPUs, summing to 19 s.", "Its runs, timed or not, include those on the perfect crystal, and any on an element, but not those behind its hull of competing phases."]}}